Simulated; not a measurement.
{"formula": "Fe2HBr8", "space_group": "C2/m", "property": "electric field gradients and quadrupole couplings", "method": {"name": "r²SCAN+U+rVV10 (U = 2.5 eV on Fe)", "program": "dft", "known_error": "In our tests on 74 crystals, none a known magnet or with a U, 83 quadrupole couplings lay typically 10% from the measured ones, but small ones can be far off, and in four salts with nearly degenerate d orbitals Fe's Mössbauer splittings were mostly 1.6 to 3 times too large."}, "notes": ["The gradients are for atoms at rest. Vzz is the tensor's principal value of largest size. A coupling is the size of eQVzz/h, for the isotope's tabulated quadrupole moment Q (Stone, IAEA, INDC(NDS)-0833, 2021). A site's number counts its element's sites in the structure's order.", "The gradients are those of the magnetic state, whose order, uneven filling of the orbitals or slight distortion can give a site a gradient or an asymmetry that the structure's symmetry forbids. Where it makes a site's atoms differ, the largest is given. An NQR line leaves out the hyperfine field of that order, which would split it.", "Our tests had no ²H.", "The remaining notes are on the crystal's structure and ground state.", "In our tests on five chlorides and bromides, the gap in r²SCAN with a U was up to 1.5 eV too narrow.", "r²SCAN+U+rVV10 can choose the wrong magnetic order, or give one to a crystal that really has none."], "caution": "The crystal's structure or ground state is in some doubt; see the notes after the results.", "values": {"sites": {"Fe": {"Vzz_1e21_V_per_m2": 4.22, "asymmetry": 0.07}, "H": {"Vzz_1e21_V_per_m2": 0.5, "asymmetry": 0.28, "isotope": "2H", "quadrupole_coupling_size_MHz": 0.035, "highest_NQR_line_MHz": 0.028}, "Br1": {"Vzz_1e21_V_per_m2": -30.3, "asymmetry": 0.4, "Vzz_axis": "along b", "isotope": "79Br", "quadrupole_coupling_size_MHz": 226, "highest_NQR_line_MHz": 116}, "Br2": {"Vzz_1e21_V_per_m2": 29.3, "asymmetry": 0.2, "Vzz_axis": "towards a neighbouring Fe", "isotope": "79Br", "quadrupole_coupling_size_MHz": 218, "highest_NQR_line_MHz": 110}, "Br3": {"Vzz_1e21_V_per_m2": 24.3, "asymmetry": 0.73, "Vzz_axis": "at 27° to its shortest bond (to Fe)", "isotope": "79Br", "quadrupole_coupling_size_MHz": 181, "highest_NQR_line_MHz": 98.3}}}, "structure": {"cell": {"a": 12.403, "b": 7.879, "c": 6.793, "beta": 99.07}, "sites": [["Fe", "4i", 0.19, 0, 0.7973], ["H", "2a", 0, 0, 0], ["Br", "4i", 0.1307, 0, 0.1242], ["Br", "4i", 0.3766, 0, 0.8389], ["Br", "8j", 0.1202, 0.2474, 0.6429]], "relaxed_in": "r²SCAN+U+rVV10 (U = 2.5 eV on Fe)", "starting_structure": "a calculated one from the Alexandria database"}, "ground_state": {"method": "r²SCAN+U+rVV10", "program": "dft", "energy_above_hull_meV_per_atom": 122, "magnetic_order": "antiferromagnetic"}, "notes_on_the_results": {"notes": ["By Löwdin's projections, Br1's p orbital along the axis of Vzz holds 1.95 electrons, and the two across it 1.67 each on average; Br2's p orbital along the axis of Vzz holds 1.63 electrons, and the two across it 1.88 each on average; Br3's p orbital along the axis of Vzz holds 1.65 electrons, and the two across it 1.86 each on average. These counts move charge from anions to cations, so they compare only between sites with like neighbours, and to about 0.03 electron. In our tests such counts followed large changes of a gradient, but not always those of about 10%.", "The remaining notes are on the crystal's structure and ground state.", "The electrons with a U may settle in several states, and this is the lowest that a search found in this cell."]}, "run_times": {"this_property": ["r²SCAN+U+rVV10 single point with electric field gradients, 2 runs (22 atoms, spin-polarised): 26 s (144 k-points) and 44 s (320 k-points) on 16 vCPUs (AMD EPYC).", "r²SCAN+U+rVV10 single point (22 atoms, 144 k-points, spin-polarised): 36 s on 16 vCPUs (AMD EPYC).", "Together these used 28 vCPU-minutes."]}}